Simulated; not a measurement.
{"formula": "ZrNb(PO4)3", "space_group": "R3c", "property": "elastic stiffness", "method": {"name": "r²SCAN, from the stresses under strains of about 1% with the atoms relaxed, at 0 K", "program": "dft", "known_error": "In our tests of r²SCAN on semiconductors and insulators without moments, the bulk modulus was typically 6% from the measured one (167 crystals), and the shear modulus 4%, mostly too high (57)."}, "notes": ["The constants are the independent ones, in Voigt's notation, with x along a and y in the plane of a and b.", "The first three moduli are a polycrystal's, as Hill's means of Reuss's and Voigt's bounds, and they give the sound speeds and the Debye temperature. The hydrostatic bulk modulus is a single crystal's, in the limit of zero pressure. The minimum conductivity is Cahill's estimate of what vibrations alone would carry in the same solid fully disordered, at high temperature, and isn't the crystal's.", "An elastically stable crystal can still have unstable vibrations.", "The remaining notes are on the crystal's structure and ground state.", "In a wide-gap oxide of Ti, V, Nb, Ta, Mo or W, the gap in r²SCAN is typically 0 to 15% below the measured edge of absorption, by our tests."], "caution": "Some of these results are doubtful; see the notes after them.", "values": {"bulk_modulus_GPa": 94.5, "shear_modulus_GPa": 39.6, "young_modulus_GPa": 104, "poisson_ratio": 0.32, "elastically_stable": true, "elastic_constants_GPa": {"C11": 211, "C12": 108, "C13": 83.3, "C33": 74.0, "C44": 53.9, "C14": -14.3}, "density_g_per_cm3": 3.09, "hydrostatic_bulk_modulus_GPa": 72.7, "bulk_modulus_bounds_GPa": [72.7, 116], "shear_modulus_bounds_GPa": [32.6, 46.6], "universal_anisotropy_index": 2.7, "bulk_over_shear_modulus": 2.39, "young_moduli_along_x_y_z_GPa": [111, 111, 30.6], "linear_compressibilities_along_x_y_z_per_TPa": [-0.95, -0.95, 15.7], "longitudinal_sound_speed_km_per_s": 6.91, "transverse_sound_speed_km_per_s": 3.58, "mean_sound_speed_km_per_s": 4.01, "debye_temperature_K": 486, "minimum_lattice_thermal_conductivity_W_per_m_K": 1.3}, "structure": {"cell": {"a": 8.811, "c": 22.519}, "sites": [["Zr", "6a", 0, 0, -0.0022], ["Nb", "6a", 0, 0, 0.2159], ["P", "18b", 0.0584, 0.3805, 0.2749], ["O", "18b", 0.0201, 0.1954, 0.5537], ["O", "18b", 0.0463, 0.2002, 0.2653], ["O", "18b", 0.1418, 0.458, 0.6182], ["O", "18b", 0.1755, 0.4663, 0.3299]], "relaxed_in": "r²SCAN", "starting_structure": "a calculated one from the Materials Project"}, "ground_state": {"method": "r²SCAN", "program": "dft", "energy_above_hull_meV_per_atom": 0, "magnetic_order": "none"}, "notes_on_the_results": {"notes": ["The crystal is so anisotropic that its polycrystal's moduli are only a rough guide."]}, "run_times": {"this_property": ["r²SCAN relaxation in a fixed cell for the elastic constants, 5 runs (34 atoms, 50 k-points): from 15 s (2 steps) to 65 s (7 steps) on 16 vCPUs (AMD EPYC), summing to 4.0 min."]}}